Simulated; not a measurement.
{"formula": "C13H12AlCl3N2", "space_group": "P-1", "property": "orbital make-up of the electronic states", "method": {"name": "r²SCAN+rVV10, with Löwdin's projections of the states", "program": "our DFT code", "known_error": "In our tests on 61 crystals, our DFT code and VASP agreed within 0.05 eV on a centre and 1 point on a share nine times in ten, but another choice of orbitals often changes a share by 10 to 60% of itself, and typically moves a centre by 0.1 eV, or by 0.3 for an early metal's d and 0.7 for a metal's p."}, "notes": ["Our DFT code projects the states on free atoms' orbitals, made orthogonal by Löwdin's method, and our own script averages over energy, so counts and shares are approximate.", "A shell's centre is the mean energy of the middle 80% of its filled states, over all its element's atoms, and its marks are the means around their 10% and 90% points. Its count includes its share of the bonds, so a formally empty shell has one too.", "What a shell has below the lowest energy that is counted, as in the 2s bands of N, O and F, is left out, so its count can be short.", "Energies are from the valence-band top, and states are counted down to −12 eV. A shell may have gaps between its marks, so its centre is a mean and needn't be a level. Weight in a distant band can pull a mark far out, and the centre too.", "The shares of the highest filled and the lowest empty state are means over any states that are degenerate with them. Those within 0.3 eV can differ, since a flatter band nearby can outweigh that state.", "The rest of the states lies in shells that aren't named, such as most elements' outer s, or in no orbital, as between the atoms.", "The remaining notes are on the crystal's structure and ground state.", "In a crystal of molecules, the gap in r²SCAN+rVV10 was typically 35 to 45% narrower than by G₀W₀ in our tests."], "values": {"filled_shells": {"N 2p": {"electrons_per_atom": 3.9, "centre_eV": -5.33, "lower_mark_eV": -9.9, "upper_mark_eV": -0.9}, "H 1s": {"electrons_per_atom": 0.7, "centre_eV": -5.62, "lower_mark_eV": -9.7, "upper_mark_eV": -2.8}, "Al 3p": {"electrons_per_atom": 0.8, "centre_eV": -3.46, "lower_mark_eV": -5.9, "upper_mark_eV": -2.2}, "C 2p": {"electrons_per_atom": 2.8, "centre_eV": -4.41, "lower_mark_eV": -9.2, "upper_mark_eV": -0.7}, "Cl 3p": {"electrons_per_atom": 5.5, "centre_eV": -2.26, "lower_mark_eV": -3.9, "upper_mark_eV": -1.4}}, "shares_within_0.3_eV_of_the_valence_band_top_percent": {"C 2p": 71, "N 2p": 23, "Cl 3p": 3, "the rest": 1}, "shares_within_0.3_eV_of_the_conduction_band_bottom_percent": {"C 2p": 76, "N 2p": 17, "Al 3p": 1, "Cl 3p": 1, "H 1s": 1, "the rest": 5}, "shares_of_the_highest_filled_state_percent": {"C 2p": 72, "N 2p": 23, "Cl 3p": 3, "H 1s": 1, "the rest": 1}, "shares_of_the_lowest_empty_state_percent": {"C 2p": 76, "N 2p": 16, "Al 3p": 1, "H 1s": 1, "the rest": 5}}, "structure": {"cell": {"a": 8.44, "b": 9.888, "c": 9.98, "alpha": 100.83, "beta": 114.31, "gamma": 98.54}, "sites": [["N", "2i", 0.0072, 0.4267, 0.1999], ["N", "2i", 0.2369, 0.494, 0.7987], ["H", "2i", 0.0111, 0.7387, 0.0498], ["H", "2i", 0.0673, 0.0208, 0.3912], ["H", "2i", 0.137, 0.2151, 0.7638], ["H", "2i", 0.1366, 0.4541, 0.2175], ["H", "2i", 0.1699, 0.7319, 0.6925], ["H", "2i", 0.1688, 0.9942, 0.1662], ["H", "2i", 0.288, 0.5878, 0.4509], ["H", "2i", 0.3061, 0.5911, 0.876], ["H", "2i", 0.333, 0.9854, 0.8119], ["H", "2i", 0.3341, 0.1173, 0.0489], ["H", "2i", 0.3817, 0.0417, 0.5739], ["H", "2i", 0.4916, 0.8237, 0.6013], ["Al", "2i", 0.387, 0.4113, 0.7333], ["C", "2i", -0.0006, 0.7929, 0.3186], ["C", "2i", 0.0605, 0.67, 0.334], ["C", "2i", 0.063, 0.4705, 0.7577], ["C", "2i", 0.0841, 0.72, 0.8665], ["C", "2i", 0.0815, 0.7937, -0.0017], ["C", "2i", 0.1149, 0.9259, 0.4045], ["C", "2i", 0.1728, 0.789, 0.7977], ["C", "2i", 0.1713, 0.9368, 0.0636], ["C", "2i", 0.2393, 0.6821, 0.4357], ["C", "2i", 0.2631, 0.9316, 0.8645], ["C", "2i", 0.2632, 0.0058, -0.0023], ["C", "2i", 0.2922, 0.9375, 0.5065], ["C", "2i", 0.354, 0.8157, 0.5218], ["Cl", "2i", 0.2577, 0.313, 0.4936], ["Cl", "2i", 0.3971, 0.4055, 0.2043], ["Cl", "2i", 0.4926, 0.2636, 0.8548]], "relaxed_in": "r²SCAN+rVV10", "starting_structure": "a measured one from the Crystallography Open Database"}, "ground_state": {"method": "r²SCAN+rVV10", "program": "our DFT code", "energy_above_hull_meV_per_atom": 166, "magnetic_order": "none"}, "run_times": {"this_property": ["Our DFT code, r²SCAN+rVV10 single point with density of states (62 atoms, 36 k-points, 336-point k-mesh for the density of states): 3.2 min on 16 vCPUs (AMD EPYC)."]}}